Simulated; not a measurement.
{"formula": "ZrTeSe4", "space_group": "P2/m", "property": "large polarons", "method": {"name": "r²SCAN+rVV10, by Fröhlich's model and Feynman's solution of it, from the band masses, the Born charges and the vibrations at Γ, with the response to a field in r²SCAN", "program": "dft", "known_error": "In our tests on six simple semiconductors and halides, the electrons' coupling lay within 20% of the value that follows from measurements in five (listed by Devreese, arXiv:cond-mat/0004497) and was half of it in CuCl (whose measured phonon we took from memory), and holes, edges of d or f bands and compounds of Pb, Bi or Po weren't tested."}, "notes": ["Spin–orbit coupling is left out. Where an edge is made of the levels of Te or Se, other than s levels, it can change that carrier's mass severalfold, and the other values change with the mass.", "Masses are in electron masses, at the polar phonons' energy from each band edge, and α is the Fröhlich coupling. The model leaves out short-range forces, which can trap a carrier whatever its α.", "Here k is in the reciprocal vectors of the cell that is given.", "The remaining notes are on the crystal's structure and ground state.", "Without spin–orbit coupling, a narrow gap in r²SCAN+rVV10 of a compound of Sb, Te, Hg or Tl can be too wide as well as too narrow.", "With spin–orbit coupling a gap in r²SCAN+rVV10 is usually too narrow, so it needn't be nearer the real one than the gap without."], "caution": "Some of these results are doubtful; see the notes after them.", "values": {"electron_frohlich_coupling": null, "electron_polaron_binding_meV": null, "electron_polaron_mass_m_e": null, "hole_frohlich_coupling": null, "hole_polaron_binding_meV": null, "hole_polaron_mass_m_e": null, "mean_longitudinal_polar_phonon_meV": 23}, "structure": {"cell": {"a": 6.147, "b": 3.86, "c": 6.817, "beta": 90.52}, "sites": [["Zr", "1a", 0, 0, 0], ["Te", "1f", 0, 0.5, 0.5], ["Se", "2m", 0.259, 0, 0.3225], ["Se", "2n", 0.253, 0.5, 0.8403]], "relaxed_in": "r²SCAN+rVV10", "starting_structure": "a calculated one from the Alexandria database"}, "ground_state": {"method": "r²SCAN+rVV10", "program": "dft", "energy_above_hull_meV_per_atom": 65, "magnetic_order": "none"}, "notes_on_the_results": {"notes": ["ε∞ is 14.52 and ε₀ is 60.0, and 1/ε∞ − 1/ε₀, as a mean over directions, is 0.0509. The longitudinal polar modes that screen most lie between 16 and 30 meV.", "Electrons, at the zone-boundary point k = (0, 0, 0.5): the conductivity mass is 0.21, and α uses ⟨√m⟩² = 0.22. Summed over the polar modes, α is 0.61, and with a mean phonon of 22 meV the length √(ħ/2mω) is 27.7 Å. The polaron is bound by 13.7 meV, and its mass is 0.24. By direction and band, the masses run from about 0.14 to 0.44 or more, so one mass stands for them only roughly. None of these numbers for the electrons counts as a value, since in r²SCAN+rVV10 another valley at a point near k = (0.24, 0, 0.04), or a flat stretch of the band, lies within 0.05 eV of their edge, and the model leaves that out.", "Holes, at the zone-boundary point k = (0.5, 0.5, 0): the conductivity mass is 0.16, and α uses ⟨√m⟩² = 0.23. Summed over the polar modes, α is 0.63, and with a mean phonon of 22 meV the length √(ħ/2mω) is 27.5 Å. The polaron is bound by 14.0 meV, and its mass is 0.19. With the band's anisotropy, the coupling is taken to add to the polaron's mass as α = 0.86 would in a round band. By direction and band, the masses run from about 0.065 to 0.66 or more, so one mass stands for them only roughly. None of these numbers for the holes counts as a value, since in r²SCAN+rVV10 another valley at the zone-boundary point k = (0, 0, 0.5), or a flat stretch of the band, lies within 0.05 eV of their edge, and the model leaves that out.", "With so narrow a calculated gap, ε∞ and a light band's mass can be far off, and the polarons' values with them."]}, "run_times": {"this_property": ["r²SCAN+rVV10 finite-difference Γ-point phonons with their ground state (6 atoms, 144 k-points): 1.9 min on 16 vCPUs (Intel Xeon).", "r²SCAN DFPT permittivity and Born charges with their ground state (6 atoms, 144 k-points, 500-point k-mesh for the density and further k-points of its own for the field's response): 41 s on 16 vCPUs (AMD EPYC).", "r²SCAN+rVV10 single point with band energies, 7 runs (6 atoms, 144 k-points): from 6 s to 16 s (both of those: bands at 5 k-points) on 4 vCPUs, summing to 68 s.", "Together these used 46 vCPU-minutes."]}}